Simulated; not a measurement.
{"material": "amorphous La₂Si₂O₇ on GaN", "family": "amorphous insulators on GaN and silicon carbide", "design": {"channel": "GaN", "host": "Si", "guest": "La", "share": 0.5, "nitrogen": 0}, "what": "one periodic stack of amorphous La₂Si₂O₇ and GaN(0001), with two interfaces", "formula": "Ga120La20H18N120O79Si20", "method": "Quenched from the melt with the learned potential PET-MAD, and partly relaxed in r²SCAN with the channel's inner planes held. The barriers use this stack's line-up, HSE06 edges for the channel, and dielectric-dependent PBE0 edges for the vibrating glass. The channel is two mirrored halves, whose backs are capped with hydrogen and face each other across a gap.", "check_against_measurements": {"summary": "Barriers for holes were compared with 18 photoemission values from three groups, mostly of simple oxides on GaN. A change of insulator within one group's values was 0.63 eV off, against 1.03 eV for predicting no change, but among the metal oxides alone it was hardly better than predicting no change. Barriers for electrons failed the same check (1.6 eV off, no better than no change), and oxynitrides, the interface's own dipole and the other properties are unchecked.", "properties": {"barrier for holes": {"bar": "missed, with an error in a change of 0.63 eV, where 0.5 was allowed and predicting no change gives 1.03", "least_change_taken_as_resolved": "0.65 eV"}}, "failed": {"barrier for electrons": "an error in a change of 1.63 eV, against a bar of 0.50 and 1.60 for predicting no change"}}, "known_limit": "Against 12 measured cases on GaN and SiC, ten of this method's conduction edges were within about 0.8 eV, as often high as low. MgO's was about 3 eV too low, and that of an oxide of Al and Ti 1.5 eV too high. So a change in the barrier for electrons between insulators was no better than predicting none.", "caveats": ["By our own rule, a cell is partly crystallised if its cations' strongest Bragg peak is over half a perfect crystal's. Glassy ones have 0.15 to 0.4 of it, and some lie between.", "The hybrid's gaps of these glasses can miss those of real films by about 2 eV either way. Silica's is 9.9 eV against a measured 8.9 (Afanas'ev and Stesmans, 2000), and MgO's barriers on GaN are 2.3 eV for holes and 0.1 for electrons, against a measured 1.2 and 2.8 (Supardan and colleagues, 2019)."], "against_photoemission": "This very pair wasn't compared. In the check's La₂O₃ on GaN, the barrier for holes is 0.97 eV below one group's measured value. In the check's SiO₂ on GaN, the barrier for holes is within 0.1 eV of the median of 2 series of measurements (whose values span 1.2 eV). This design may miss by another amount.", "quench_ps": 13.8, "partly_crystallised": false, "strongest_bragg_peak_of_the_cations": 0.198, "barriers_ev": {"electrons": 2.873, "holes": 0.727}, "r2scan_gap_at_one_k_point_ev": 2.176, "largest_force_left_ev_angstrom": 0.164, "structure_from_learned_potential": {"lattice_angstrom": [[9.567, 5.524, 0.0], [-9.567, 5.524, 0.0], [0.0, 0.0, 47.999]], "sites_fractional": [["Ga", 0.998, 0.497, 0.5827], ["Ga", 0.1624, 0.8301, 0.5827], ["Ga", 0.9953, 0.9957, 0.5855], ["Ga", 0.1602, 0.3307, 0.581], ["Ga", 0.3253, 0.6617, 0.5829], ["Ga", 0.3258, 0.1671, 0.5829], ["Ga", 0.4917, 0.4954, 0.5856], ["Ga", 0.6576, 0.828, 0.5867], ["Ga", 0.4977, 0.9921, 0.5825], ["Ga", 0.6565, 0.3267, 0.5855], ["Ga", 0.8311, 0.664, 0.5833], ["Ga", 0.8308, 0.1706, 0.5871], ["N", 0.1616, 0.6649, 0.5699], ["N", 0.3315, 0.0001, 0.5721], ["N", 0.1578, 0.1596, 0.57], ["N", 0.3305, 0.4991, 0.5702], ["N", 0.4952, 0.8271, 0.5697], ["N", 0.4942, 0.332, 0.5707], ["N", 0.6613, 0.6626, 0.5729], ["N", 0.827, 0.9986, 0.5742], ["N", 0.6625, 0.1633, 0.5718], ["N", 0.8265, 0.4935, 0.5719], ["N", 0.9957, 0.831, 0.57], ["N", 0.9931, 0.3287, 0.5699], ["Ga", 0.1663, 0.6664, 0.5297], ["Ga", 0.3334, 0.0003, 0.5304], ["Ga", 0.1652, 0.1649, 0.5298], ["Ga", 0.334, 0.5004, 0.5299], ["Ga", 0.5, 0.8324, 0.5298], ["Ga", 0.4998, 0.3338, 0.5303], ["Ga", 0.6654, 0.6663, 0.5311], ["Ga", 0.8324, 0.0002, 0.5319], ["Ga", 0.6671, 0.1669, 0.5308], ["Ga", 0.8322, 0.4989, 0.5306], ["Ga", 0.9994, 0.8335, 0.5299], ["Ga", 0.9984, 0.3321, 0.5298], ["N", 0.0, 0.5, 0.5171], ["N", 0.1667, 0.8333, 0.5171], ["N", 0.0, 0.0, 0.5171], ["N", 0.1667, 0.3333, 0.5171], ["N", 0.3333, 0.6667, 0.5171], ["N", 0.3333, 0.1667, 0.5171], ["N", 0.5, 0.5, 0.5171], ["N", 0.6667, 0.8333, 0.5171], ["N", 0.5, 0.0, 0.5171], ["N", 0.6667, 0.3333, 0.5171], ["N", 0.8333, 0.6667, 0.5171], ["N", 0.8333, 0.1667, 0.5171], ["Ga", 0.0, 0.5, 0.4763], ["Ga", 0.1667, 0.8333, 0.4763], ["Ga", 0.0, 0.0, 0.4763], ["Ga", 0.1667, 0.3333, 0.4763], ["Ga", 0.3333, 0.6667, 0.4763], ["Ga", 0.3333, 0.1667, 0.4763], ["Ga", 0.5, 0.5, 0.4763], ["Ga", 0.6667, 0.8333, 0.4763], ["Ga", 0.5, 0.0, 0.4763], ["Ga", 0.6667, 0.3333, 0.4763], ["Ga", 0.8333, 0.6667, 0.4763], ["Ga", 0.8333, 0.1667, 0.4763], ["N", 0.1667, 0.6667, 0.463], ["N", 0.3333, 1.0, 0.463], ["N", 0.1667, 0.1667, 0.463], ["N", 0.3333, 0.5, 0.463], ["N", 0.5, 0.8333, 0.463], ["N", 0.5, 0.3333, 0.463], ["N", 0.6667, 0.6667, 0.463], ["N", 0.8333, 1.0, 0.463], ["N", 0.6667, 0.1667, 0.463], ["N", 0.8333, 0.5, 0.463], ["N", 0.0, 0.8333, 0.463], ["N", 1.0, 0.3333, 0.463], ["Ga", 0.1667, 0.6667, 0.4222], ["Ga", 0.3333, 1.0, 0.4222], ["Ga", 0.1667, 0.1667, 0.4222], ["Ga", 0.3333, 0.5, 0.4222], ["Ga", 0.5, 0.8333, 0.4222], ["Ga", 0.5, 0.3333, 0.4222], ["Ga", 0.6667, 0.6667, 0.4222], ["Ga", 0.8333, 1.0, 0.4222], ["Ga", 0.6667, 0.1667, 0.4222], ["Ga", 0.8333, 0.5, 0.4222], ["Ga", 0.0, 0.8333, 0.4222], ["Ga", 1.0, 0.3333, 0.4222], ["N", 0.0, 0.5, 0.4089], ["N", 0.1667, 0.8333, 0.4089], ["N", 0.0, 0.0, 0.4089], ["N", 0.1667, 0.3333, 0.4089], ["N", 0.3333, 0.6667, 0.4089], ["N", 0.3333, 0.1667, 0.4089], ["N", 0.5, 0.5, 0.4089], ["N", 0.6667, 0.8333, 0.4089], ["N", 0.5, 0.0, 0.4089], ["N", 0.6667, 0.3333, 0.4089], ["N", 0.8333, 0.6667, 0.4089], ["N", 0.8333, 0.1667, 0.4089], ["Ga", 0.0, 0.5, 0.3681], ["Ga", 0.1667, 0.8333, 0.3681], ["Ga", 0.0, 0.0, 0.3681], ["Ga", 0.1667, 0.3333, 0.3681], ["Ga", 0.3333, 0.6667, 0.3681], ["Ga", 0.3333, 0.1667, 0.3681], ["Ga", 0.5, 0.5, 0.3681], ["Ga", 0.6667, 0.8333, 0.3681], ["Ga", 0.5, 0.0, 0.3681], ["Ga", 0.6667, 0.3333, 0.3681], ["Ga", 0.8333, 0.6667, 0.3681], ["Ga", 0.8333, 0.1667, 0.3681], ["N", 0.1667, 0.6667, 0.3548], ["N", 0.3333, 1.0, 0.3548], ["N", 0.1667, 0.1667, 0.3548], ["N", 0.3333, 0.5, 0.3548], ["N", 0.5, 0.8333, 0.3548], ["N", 0.5, 0.3333, 0.3548], ["N", 0.6667, 0.6667, 0.3548], ["N", 0.8333, 1.0, 0.3548], ["N", 0.6667, 0.1667, 0.3548], ["N", 0.8333, 0.5, 0.3548], ["N", 0.0, 0.8333, 0.3548], ["N", 1.0, 0.3333, 0.3548], ["H", 0.3333, 1.0, 0.3335], ["H", 0.1667, 0.1667, 0.3335], ["H", 0.3333, 0.5, 0.3335], ["H", 0.5, 0.8333, 0.3335], ["H", 0.6667, 0.6667, 0.3335], ["H", 0.6667, 0.1667, 0.3335], ["H", 0.8333, 0.5, 0.3335], ["H", 0.0, 0.8333, 0.3335], ["H", 1.0, 0.3333, 0.3335], ["Ga", 0.9965, 0.4966, 0.9971], ["Ga", 0.1654, 0.8326, 0.0067], ["Ga", 0.9977, 0.003, 0.0001], ["Ga", 0.1654, 0.3304, 0.0021], ["Ga", 0.3318, 0.6604, 1.0], ["Ga", 0.3297, 0.1656, 0.9984], ["Ga", 0.4987, 0.497, 0.9994], ["Ga", 0.6593, 0.8302, 0.0012], ["Ga", 0.4935, 0.9925, 0.0003], ["Ga", 0.6659, 0.3327, 0.9993], ["Ga", 0.8294, 0.66, 0.9986], ["Ga", 0.8295, 0.1626, 0.0068], ["N", 0.1646, 0.6631, 0.0122], ["N", 0.3305, 0.0012, 0.0141], ["N", 0.1651, 0.164, 0.0139], ["N", 0.3321, 0.4972, 0.0145], ["N", 0.4922, 0.8275, 0.0144], ["N", 0.4975, 0.3296, 0.0126], ["N", 0.6652, 0.664, 0.0129], ["N", 0.8295, 0.9961, 0.0146], ["N", 0.6616, 0.1623, 0.0131], ["N", 0.833, 0.4974, 0.0132], ["N", 0.9961, 0.8323, 0.0123], ["N", 0.9975, 0.3316, 0.0132], ["Ga", 0.1667, 0.6644, 0.0543], ["Ga", 0.3344, 0.0021, 0.0549], ["Ga", 0.1673, 0.1663, 0.0543], ["Ga", 0.3344, 0.5002, 0.0545], ["Ga", 0.4988, 0.8323, 0.0545], ["Ga", 0.4995, 0.3331, 0.0535], ["Ga", 0.6662, 0.6656, 0.0537], ["Ga", 0.8328, 0.9983, 0.0553], ["Ga", 0.6647, 0.1666, 0.0547], ["Ga", 0.8334, 0.4998, 0.0536], ["Ga", 0.9976, 0.8329, 0.0544], ["Ga", 0.0011, 0.3349, 0.0547], ["N", 0.0, 0.5, 0.0674], ["N", 0.1667, 0.8333, 0.0674], ["N", 0.0, 0.0, 0.0674], ["N", 0.1667, 0.3333, 0.0674], ["N", 0.3333, 0.6667, 0.0674], ["N", 0.3333, 0.1667, 0.0674], ["N", 0.5, 0.5, 0.0674], ["N", 0.6667, 0.8333, 0.0674], ["N", 0.5, 0.0, 0.0674], ["N", 0.6667, 0.3333, 0.0674], ["N", 0.8333, 0.6667, 0.0674], ["N", 0.8333, 0.1667, 0.0674], ["Ga", 0.0, 0.5, 0.1082], ["Ga", 0.1667, 0.8333, 0.1082], ["Ga", 0.0, 0.0, 0.1082], ["Ga", 0.1667, 0.3333, 0.1082], ["Ga", 0.3333, 0.6667, 0.1082], ["Ga", 0.3333, 0.1667, 0.1082], ["Ga", 0.5, 0.5, 0.1082], ["Ga", 0.6667, 0.8333, 0.1082], ["Ga", 0.5, 0.0, 0.1082], ["Ga", 0.6667, 0.3333, 0.1082], ["Ga", 0.8333, 0.6667, 0.1082], ["Ga", 0.8333, 0.1667, 0.1082], ["N", 0.1667, 0.6667, 0.1216], ["N", 0.3333, 1.0, 0.1216], ["N", 0.1667, 0.1667, 0.1216], ["N", 0.3333, 0.5, 0.1216], ["N", 0.5, 0.8333, 0.1216], ["N", 0.5, 0.3333, 0.1216], ["N", 0.6667, 0.6667, 0.1216], ["N", 0.8333, 1.0, 0.1216], ["N", 0.6667, 0.1667, 0.1216], ["N", 0.8333, 0.5, 0.1216], ["N", 0.0, 0.8333, 0.1216], ["N", 1.0, 0.3333, 0.1216], ["Ga", 0.1667, 0.6667, 0.1623], ["Ga", 0.3333, 1.0, 0.1623], ["Ga", 0.1667, 0.1667, 0.1623], ["Ga", 0.3333, 0.5, 0.1623], ["Ga", 0.5, 0.8333, 0.1623], ["Ga", 0.5, 0.3333, 0.1623], ["Ga", 0.6667, 0.6667, 0.1623], ["Ga", 0.8333, 1.0, 0.1623], ["Ga", 0.6667, 0.1667, 0.1623], ["Ga", 0.8333, 0.5, 0.1623], ["Ga", 0.0, 0.8333, 0.1623], ["Ga", 1.0, 0.3333, 0.1623], ["N", 0.0, 0.5, 0.1757], ["N", 0.1667, 0.8333, 0.1757], ["N", 0.0, 0.0, 0.1757], ["N", 0.1667, 0.3333, 0.1757], ["N", 0.3333, 0.6667, 0.1757], ["N", 0.3333, 0.1667, 0.1757], ["N", 0.5, 0.5, 0.1757], ["N", 0.6667, 0.8333, 0.1757], ["N", 0.5, 0.0, 0.1757], ["N", 0.6667, 0.3333, 0.1757], ["N", 0.8333, 0.6667, 0.1757], ["N", 0.8333, 0.1667, 0.1757], ["Ga", 0.0, 0.5, 0.2164], ["Ga", 0.1667, 0.8333, 0.2164], ["Ga", 0.0, 0.0, 0.2164], ["Ga", 0.1667, 0.3333, 0.2164], ["Ga", 0.3333, 0.6667, 0.2164], ["Ga", 0.3333, 0.1667, 0.2164], ["Ga", 0.5, 0.5, 0.2164], ["Ga", 0.6667, 0.8333, 0.2164], ["Ga", 0.5, 0.0, 0.2164], ["Ga", 0.6667, 0.3333, 0.2164], ["Ga", 0.8333, 0.6667, 0.2164], ["Ga", 0.8333, 0.1667, 0.2164], ["N", 0.1667, 0.6667, 0.2298], ["N", 0.3333, 1.0, 0.2298], ["N", 0.1667, 0.1667, 0.2298], ["N", 0.3333, 0.5, 0.2298], ["N", 0.5, 0.8333, 0.2298], ["N", 0.5, 0.3333, 0.2298], ["N", 0.6667, 0.6667, 0.2298], ["N", 0.8333, 1.0, 0.2298], ["N", 0.6667, 0.1667, 0.2298], ["N", 0.8333, 0.5, 0.2298], ["N", 0.0, 0.8333, 0.2298], ["N", 1.0, 0.3333, 0.2298], ["H", 0.3333, 1.0, 0.251], ["H", 0.1667, 0.1667, 0.251], ["H", 0.3333, 0.5, 0.251], ["H", 0.5, 0.8333, 0.251], ["H", 0.6667, 0.6667, 0.251], ["H", 0.6667, 0.1667, 0.251], ["H", 0.8333, 0.5, 0.251], ["H", 0.0, 0.8333, 0.251], ["H", 1.0, 0.3333, 0.251], ["O", 0.6402, 0.3624, 0.7744], ["O", 0.8582, 0.8665, 0.7049], ["O", 0.2698, 0.3127, 0.6659], ["La", 0.194, 0.3334, 0.7558], ["O", 0.6849, 0.0884, 0.9271], ["O", 0.8284, 0.6553, 0.9605], ["Si", 0.9312, 0.3604, 0.6416], ["La", 0.4775, 0.8253, 0.9316], ["O", 0.3662, 0.2694, 0.7843], ["Si", 0.4689, 0.8062, 0.6345], ["Si", 0.4828, 0.1815, 0.7081], ["O", 0.867, 0.2894, 0.8906], ["La", 0.8073, 0.828, 0.9369], ["La", 0.3771, 0.6773, 0.7118], ["O", 0.304, 0.4381, 0.9174], ["O", 0.3812, 0.8481, 0.746], ["O", 0.1009, 0.2435, 0.8012], ["La", 0.4987, 0.1555, 0.9333], ["Si", 0.7146, 0.7227, 0.7081], ["Si", 0.2205, 0.5923, 0.8077], ["O", 0.4893, 0.957, 0.6214], ["O", 0.4528, 0.2614, 0.7333], ["O", 0.7001, 0.6089, 0.7322], ["La", 0.2691, 0.2849, 0.8285], ["O", 0.8525, 0.0444, 0.8395], ["La", 0.3107, 0.9769, 0.8129], ["O", 0.6164, 0.6431, 0.8427], ["O", 0.0959, 0.9487, 0.7979], ["O", 0.8584, 0.6798, 0.622], ["O", 0.4053, 0.1824, 0.8404], ["O", 0.0275, 0.4902, 0.6201], ["Si", 0.9829, 0.8188, 0.8874], ["O", 0.1654, 0.5183, 0.7775], ["La", 0.14, 0.4496, 0.8798], ["O", 0.0973, 0.1859, 0.8703], ["O", 0.4268, 0.5387, 0.7463], ["O", 0.8563, 0.0407, 0.8952], ["O", 0.3405, 0.0652, 0.6925], ["O", 0.0445, 0.8441, 0.7471], ["O", 0.6179, 0.3089, 0.623], ["O", 0.4581, 0.458, 0.6244], ["O", 0.3282, 0.6222, 0.961], ["O", 0.3132, 0.1534, 0.96], ["O", 0.3597, 0.8986, 0.8589], ["Si", 0.4711, 0.6419, 0.8404], ["Si", 0.3253, 0.478, 0.9505], ["La", 0.0994, 0.9759, 0.7024], ["O", 0.7113, 0.4819, 0.8253], ["O", 0.3232, 0.6814, 0.6211], ["O", 0.8442, 0.6759, 0.8971], ["Si", 0.7675, 0.4388, 0.7975], ["O", 0.1045, 0.7904, 0.8756], ["La", 0.8378, 0.4844, 0.9313], ["O", 0.1364, 0.5048, 0.8353], ["O", 0.2237, 0.7404, 0.8037], ["O", 0.4558, 0.9705, 0.9637], ["O", 0.6112, 0.3492, 0.8981], ["O", 0.8686, 0.4391, 0.6605], ["O", 0.6664, 0.329, 0.9613], ["O", 0.0482, 0.3618, 0.6634], ["La", 0.5616, 0.5354, 0.8909], ["Si", 0.9992, 0.8228, 0.6333], ["O", 0.8369, 0.2173, 0.6248], ["O", 0.9964, 0.9603, 0.6234], ["Si", 0.7667, 0.1252, 0.8982], ["O", 0.5587, 0.0314, 0.8245], ["O", 0.6476, 0.8453, 0.9642], ["O", 0.6005, 0.7256, 0.9113], ["O", 0.0401, 0.1592, 0.6954], ["La", 0.0978, 0.6714, 0.7551], ["O", 0.2523, 0.6809, 0.8954], ["Si", 0.5244, 0.942, 0.8523], ["O", 0.5575, 0.0976, 0.7215], ["Si", 0.5105, 0.0035, 0.7509], ["O", 0.1134, 0.0935, 0.7467], ["O", 0.9447, 0.8977, 0.8625], ["O", 0.9938, 0.4921, 0.9597], ["Si", 0.9422, 0.048, 0.8655], ["O", 0.9851, 0.0281, 0.9627], ["O", 0.4232, 0.7985, 0.667], ["La", 0.1351, 0.6556, 0.6599], ["O", 0.6532, 0.0202, 0.7627], ["O", 0.469, 0.4857, 0.9611], ["O", 0.891, 0.5834, 0.785], ["O", 0.1754, 0.3268, 0.6182], ["O", 0.1853, 0.3433, 0.9638], ["Si", 0.1384, 0.314, 0.6831], ["O", 0.6228, 0.7745, 0.7293], ["La", 0.6906, 0.4956, 0.6555], ["Si", 0.304, 0.3254, 0.6327], ["O", 0.1612, 0.6694, 0.7072], ["O", 0.368, 0.5054, 0.8603], ["O", 0.1419, 0.824, 0.6214], ["O", 0.8789, 0.9354, 0.7734], ["O", 0.0399, 0.9285, 0.9128], ["La", 0.6361, 0.2736, 0.8511], ["O", 0.6048, 0.8006, 0.6238], ["O", 0.3821, 0.6154, 0.8119], ["O", 0.7969, 0.3195, 0.8098], ["O", 0.6291, 0.0513, 0.876], ["O", 0.0159, 0.7964, 0.6659], ["Si", 0.0351, 0.96, 0.7675], ["O", 0.3126, 0.1849, 0.6225], ["O", 0.6358, 0.6443, 0.6806], ["O", 0.5727, 0.2824, 0.6828], ["O", 0.5129, 0.7928, 0.854], ["O", 0.3351, 0.9381, 0.9107], ["O", 0.4526, 0.0913, 0.7707], ["La", 0.854, 0.15, 0.7971], ["Si", 0.5905, 0.6355, 0.7518], ["La", 0.8144, 0.7393, 0.812], ["O", 0.9468, 0.2342, 0.7524], ["La", 0.4534, 0.1147, 0.6467], ["O", 0.2121, 0.4316, 0.7069], ["Si", 0.2588, 0.825, 0.8866], ["La", 0.1499, 0.1542, 0.9311], ["O", 0.6392, 0.6665, 0.7831], ["Si", 0.4799, 0.2547, 0.7666], ["La", 0.8282, 0.0487, 0.7284]]}, "structure_after_r2scan": {"lattice_angstrom": [[9.567, 5.524, 0.0], [-9.567, 5.524, 0.0], [0.0, 0.0, 47.999]], "sites_fractional": [["Ga", 0.0036, 0.5013, 0.5827], ["Ga", 0.1672, 0.8329, 0.5832], ["Ga", 0.0003, 0.999, 0.5858], ["Ga", 0.1654, 0.3334, 0.5814], ["Ga", 0.3301, 0.6648, 0.5838], ["Ga", 0.3307, 0.1692, 0.5833], ["Ga", 0.4973, 0.4989, 0.5853], ["Ga", 0.6629, 0.8317, 0.5867], ["Ga", 0.5023, 0.9952, 0.5824], ["Ga", 0.663, 0.3332, 0.5856], ["Ga", 0.8366, 0.6679, 0.5834], ["Ga", 0.8365, 0.1755, 0.5879], ["N", 0.1676, 0.6689, 0.5699], ["N", 0.3358, 0.0026, 0.5719], ["N", 0.1628, 0.1623, 0.5701], ["N", 0.3348, 0.5024, 0.5703], ["N", 0.4995, 0.8297, 0.5698], ["N", 0.4985, 0.3343, 0.5705], ["N", 0.6665, 0.6663, 0.5727], ["N", 0.832, 0.0028, 0.5744], ["N", 0.6679, 0.1676, 0.5722], ["N", 0.8325, 0.4982, 0.5716], ["N", 0.0008, 0.8345, 0.57], ["N", 0.9984, 0.3319, 0.5701], ["Ga", 0.1672, 0.6671, 0.5299], ["Ga", 0.3337, 0.0006, 0.5306], ["Ga", 0.1657, 0.1652, 0.5301], ["Ga", 0.3343, 0.501, 0.5302], ["Ga", 0.5001, 0.8324, 0.53], ["Ga", 0.5002, 0.3339, 0.5304], ["Ga", 0.6661, 0.6667, 0.5313], ["Ga", 0.8331, 0.0009, 0.5321], ["Ga", 0.6679, 0.1675, 0.5312], ["Ga", 0.8329, 0.4995, 0.5307], ["Ga", 0.0001, 0.834, 0.5301], ["Ga", 0.999, 0.3323, 0.5301], ["N", 0.0, 0.5, 0.5171], ["N", 0.1667, 0.8333, 0.5171], ["N", 0.0, 0.0, 0.5171], ["N", 0.1667, 0.3333, 0.5171], ["N", 0.3333, 0.6667, 0.5171], ["N", 0.3333, 0.1667, 0.5171], ["N", 0.5, 0.5, 0.5171], ["N", 0.6667, 0.8333, 0.5171], ["N", 0.5, 0.0, 0.5171], ["N", 0.6667, 0.3333, 0.5171], ["N", 0.8333, 0.6667, 0.5171], ["N", 0.8333, 0.1667, 0.5171], ["Ga", 0.0, 0.5, 0.4763], ["Ga", 0.1667, 0.8333, 0.4763], ["Ga", 0.0, 0.0, 0.4763], ["Ga", 0.1667, 0.3333, 0.4763], ["Ga", 0.3333, 0.6667, 0.4763], ["Ga", 0.3333, 0.1667, 0.4763], ["Ga", 0.5, 0.5, 0.4763], ["Ga", 0.6667, 0.8333, 0.4763], ["Ga", 0.5, 0.0, 0.4763], ["Ga", 0.6667, 0.3333, 0.4763], ["Ga", 0.8333, 0.6667, 0.4763], ["Ga", 0.8333, 0.1667, 0.4763], ["N", 0.1667, 0.6667, 0.463], ["N", 0.3333, 1.0, 0.463], ["N", 0.1667, 0.1667, 0.463], ["N", 0.3333, 0.5, 0.463], ["N", 0.5, 0.8333, 0.463], ["N", 0.5, 0.3333, 0.463], ["N", 0.6667, 0.6667, 0.463], ["N", 0.8333, 1.0, 0.463], ["N", 0.6667, 0.1667, 0.463], ["N", 0.8333, 0.5, 0.463], ["N", 0.0, 0.8333, 0.463], ["N", 1.0, 0.3333, 0.463], ["Ga", 0.1667, 0.6667, 0.4222], ["Ga", 0.3333, 1.0, 0.4222], ["Ga", 0.1667, 0.1667, 0.4222], ["Ga", 0.3333, 0.5, 0.4222], ["Ga", 0.5, 0.8333, 0.4222], ["Ga", 0.5, 0.3333, 0.4222], ["Ga", 0.6667, 0.6667, 0.4222], ["Ga", 0.8333, 1.0, 0.4222], ["Ga", 0.6667, 0.1667, 0.4222], ["Ga", 0.8333, 0.5, 0.4222], ["Ga", 0.0, 0.8333, 0.4222], ["Ga", 1.0, 0.3333, 0.4222], ["N", 0.0, 0.5, 0.4089], ["N", 0.1667, 0.8333, 0.4089], ["N", 0.0, 0.0, 0.4089], ["N", 0.1667, 0.3333, 0.4089], ["N", 0.3333, 0.6667, 0.4089], ["N", 0.3333, 0.1667, 0.4089], ["N", 0.5, 0.5, 0.4089], ["N", 0.6667, 0.8333, 0.4089], ["N", 0.5, 0.0, 0.4089], ["N", 0.6667, 0.3333, 0.4089], ["N", 0.8333, 0.6667, 0.4089], ["N", 0.8333, 0.1667, 0.4089], ["Ga", 0.0, 0.5, 0.3681], ["Ga", 0.1667, 0.8333, 0.3681], ["Ga", 0.0, 0.0, 0.3681], ["Ga", 0.1667, 0.3333, 0.3681], ["Ga", 0.3333, 0.6667, 0.3681], ["Ga", 0.3333, 0.1667, 0.3681], ["Ga", 0.5, 0.5, 0.3681], ["Ga", 0.6667, 0.8333, 0.3681], ["Ga", 0.5, 0.0, 0.3681], ["Ga", 0.6667, 0.3333, 0.3681], ["Ga", 0.8333, 0.6667, 0.3681], ["Ga", 0.8333, 0.1667, 0.3681], ["N", 0.1667, 0.6667, 0.3548], ["N", 0.3333, 1.0, 0.3548], ["N", 0.1667, 0.1667, 0.3548], ["N", 0.3333, 0.5, 0.3548], ["N", 0.5, 0.8333, 0.3548], ["N", 0.5, 0.3333, 0.3548], ["N", 0.6667, 0.6667, 0.3548], ["N", 0.8333, 1.0, 0.3548], ["N", 0.6667, 0.1667, 0.3548], ["N", 0.8333, 0.5, 0.3548], ["N", 0.0, 0.8333, 0.3548], ["N", 1.0, 0.3333, 0.3548], ["H", 0.3333, 1.0, 0.3335], ["H", 0.1667, 0.1667, 0.3335], ["H", 0.3333, 0.5, 0.3335], ["H", 0.5, 0.8333, 0.3335], ["H", 0.6667, 0.6667, 0.3335], ["H", 0.6667, 0.1667, 0.3335], ["H", 0.8333, 0.5, 0.3335], ["H", 0.0, 0.8333, 0.3335], ["H", 1.0, 0.3333, 0.3335], ["Ga", 0.0001, 0.5002, 0.9974], ["Ga", 0.1687, 0.8357, 0.0059], ["Ga", 0.0029, 0.0084, 0.9996], ["Ga", 0.1694, 0.3344, 0.0016], ["Ga", 0.3356, 0.6643, 0.9997], ["Ga", 0.3346, 0.1697, 0.9975], ["Ga", 0.5023, 0.5004, 0.9998], ["Ga", 0.6641, 0.8331, 0.0008], ["Ga", 0.4984, 0.9968, 1.0], ["Ga", 0.6709, 0.3372, 0.999], ["Ga", 0.8331, 0.6638, 0.9981], ["Ga", 0.8328, 0.165, 0.0057], ["N", 0.1688, 0.667, 0.0125], ["N", 0.3339, 0.0041, 0.0137], ["N", 0.1704, 0.1688, 0.0138], ["N", 0.3353, 0.5011, 0.0146], ["N", 0.4967, 0.8309, 0.0142], ["N", 0.5018, 0.3331, 0.0127], ["N", 0.669, 0.6669, 0.0131], ["N", 0.8336, 0.9996, 0.0146], ["N", 0.6661, 0.1664, 0.0132], ["N", 0.8371, 0.5019, 0.0133], ["N", 0.0001, 0.8363, 0.0123], ["N", 0.0006, 0.3338, 0.0131], ["Ga", 0.1672, 0.6651, 0.054], ["Ga", 0.3347, 0.0026, 0.0544], ["Ga", 0.168, 0.1669, 0.0539], ["Ga", 0.3345, 0.5006, 0.0544], ["Ga", 0.4992, 0.8326, 0.0541], ["Ga", 0.4999, 0.3333, 0.0533], ["Ga", 0.6667, 0.666, 0.0535], ["Ga", 0.8332, 0.9988, 0.0549], ["Ga", 0.6654, 0.1671, 0.0543], ["Ga", 0.8337, 0.5004, 0.0534], ["Ga", 0.9979, 0.8333, 0.0539], ["Ga", 0.0013, 0.3348, 0.0543], ["N", 0.0, 0.5, 0.0674], ["N", 0.1667, 0.8333, 0.0674], ["N", 0.0, 0.0, 0.0674], ["N", 0.1667, 0.3333, 0.0674], ["N", 0.3333, 0.6667, 0.0674], ["N", 0.3333, 0.1667, 0.0674], ["N", 0.5, 0.5, 0.0674], ["N", 0.6667, 0.8333, 0.0674], ["N", 0.5, 0.0, 0.0674], ["N", 0.6667, 0.3333, 0.0674], ["N", 0.8333, 0.6667, 0.0674], ["N", 0.8333, 0.1667, 0.0674], ["Ga", 0.0, 0.5, 0.1082], ["Ga", 0.1667, 0.8333, 0.1082], ["Ga", 0.0, 0.0, 0.1082], ["Ga", 0.1667, 0.3333, 0.1082], ["Ga", 0.3333, 0.6667, 0.1082], ["Ga", 0.3333, 0.1667, 0.1082], ["Ga", 0.5, 0.5, 0.1082], ["Ga", 0.6667, 0.8333, 0.1082], ["Ga", 0.5, 0.0, 0.1082], ["Ga", 0.6667, 0.3333, 0.1082], ["Ga", 0.8333, 0.6667, 0.1082], ["Ga", 0.8333, 0.1667, 0.1082], ["N", 0.1667, 0.6667, 0.1216], ["N", 0.3333, 1.0, 0.1216], ["N", 0.1667, 0.1667, 0.1216], ["N", 0.3333, 0.5, 0.1216], ["N", 0.5, 0.8333, 0.1216], ["N", 0.5, 0.3333, 0.1216], ["N", 0.6667, 0.6667, 0.1216], ["N", 0.8333, 1.0, 0.1216], ["N", 0.6667, 0.1667, 0.1216], ["N", 0.8333, 0.5, 0.1216], ["N", 0.0, 0.8333, 0.1216], ["N", 1.0, 0.3333, 0.1216], ["Ga", 0.1667, 0.6667, 0.1623], ["Ga", 0.3333, 1.0, 0.1623], ["Ga", 0.1667, 0.1667, 0.1623], ["Ga", 0.3333, 0.5, 0.1623], ["Ga", 0.5, 0.8333, 0.1623], ["Ga", 0.5, 0.3333, 0.1623], ["Ga", 0.6667, 0.6667, 0.1623], ["Ga", 0.8333, 1.0, 0.1623], ["Ga", 0.6667, 0.1667, 0.1623], ["Ga", 0.8333, 0.5, 0.1623], ["Ga", 0.0, 0.8333, 0.1623], ["Ga", 1.0, 0.3333, 0.1623], ["N", 0.0, 0.5, 0.1757], ["N", 0.1667, 0.8333, 0.1757], ["N", 0.0, 0.0, 0.1757], ["N", 0.1667, 0.3333, 0.1757], ["N", 0.3333, 0.6667, 0.1757], ["N", 0.3333, 0.1667, 0.1757], ["N", 0.5, 0.5, 0.1757], ["N", 0.6667, 0.8333, 0.1757], ["N", 0.5, 0.0, 0.1757], ["N", 0.6667, 0.3333, 0.1757], ["N", 0.8333, 0.6667, 0.1757], ["N", 0.8333, 0.1667, 0.1757], ["Ga", 0.0, 0.5, 0.2164], ["Ga", 0.1667, 0.8333, 0.2164], ["Ga", 0.0, 0.0, 0.2164], ["Ga", 0.1667, 0.3333, 0.2164], ["Ga", 0.3333, 0.6667, 0.2164], ["Ga", 0.3333, 0.1667, 0.2164], ["Ga", 0.5, 0.5, 0.2164], ["Ga", 0.6667, 0.8333, 0.2164], ["Ga", 0.5, 0.0, 0.2164], ["Ga", 0.6667, 0.3333, 0.2164], ["Ga", 0.8333, 0.6667, 0.2164], ["Ga", 0.8333, 0.1667, 0.2164], ["N", 0.1667, 0.6667, 0.2298], ["N", 0.3333, 1.0, 0.2298], ["N", 0.1667, 0.1667, 0.2298], ["N", 0.3333, 0.5, 0.2298], ["N", 0.5, 0.8333, 0.2298], ["N", 0.5, 0.3333, 0.2298], ["N", 0.6667, 0.6667, 0.2298], ["N", 0.8333, 1.0, 0.2298], ["N", 0.6667, 0.1667, 0.2298], ["N", 0.8333, 0.5, 0.2298], ["N", 0.0, 0.8333, 0.2298], ["N", 1.0, 0.3333, 0.2298], ["H", 0.3333, 1.0, 0.251], ["H", 0.1667, 0.1667, 0.251], ["H", 0.3333, 0.5, 0.251], ["H", 0.5, 0.8333, 0.251], ["H", 0.6667, 0.6667, 0.251], ["H", 0.6667, 0.1667, 0.251], ["H", 0.8333, 0.5, 0.251], ["H", 0.0, 0.8333, 0.251], ["H", 1.0, 0.3333, 0.251], ["O", 0.6838, 0.3986, 0.772], ["O", 0.8784, 0.9168, 0.7029], ["O", 0.2906, 0.3244, 0.6657], ["La", 0.2277, 0.355, 0.7536], ["O", 0.7075, 0.1051, 0.9273], ["O", 0.8399, 0.666, 0.9603], ["Si", 0.9502, 0.3751, 0.6416], ["La", 0.4959, 0.8377, 0.9311], ["O", 0.4127, 0.3156, 0.7834], ["Si", 0.4813, 0.8162, 0.6349], ["Si", 0.51, 0.2023, 0.708], ["O", 0.8934, 0.312, 0.8921], ["La", 0.8286, 0.8436, 0.9362], ["La", 0.4024, 0.7102, 0.7139], ["O", 0.3185, 0.4513, 0.9175], ["O", 0.4109, 0.8824, 0.7496], ["O", 0.1427, 0.2665, 0.7993], ["La", 0.516, 0.1698, 0.9326], ["Si", 0.746, 0.765, 0.7083], ["Si", 0.2532, 0.6093, 0.8067], ["O", 0.4994, 0.9653, 0.6211], ["O", 0.4894, 0.2907, 0.7326], ["O", 0.7381, 0.6588, 0.7335], ["La", 0.3152, 0.3262, 0.8268], ["O", 0.8907, 0.0846, 0.8407], ["La", 0.3477, 0.0013, 0.8131], ["O", 0.6473, 0.6601, 0.8424], ["O", 0.1374, 0.932, 0.7904], ["O", 0.8672, 0.6874, 0.6219], ["O", 0.4387, 0.211, 0.8398], ["O", 0.0415, 0.5013, 0.6195], ["Si", 0.0127, 0.8423, 0.8867], ["O", 0.1982, 0.546, 0.7758], ["La", 0.1655, 0.4674, 0.8784], ["O", 0.1324, 0.2117, 0.872], ["O", 0.4603, 0.5738, 0.7462], ["O", 0.8901, 0.0671, 0.8964], ["O", 0.3676, 0.0877, 0.6924], ["O", 0.0476, 0.8588, 0.7406], ["O", 0.6386, 0.3289, 0.6233], ["O", 0.4695, 0.4668, 0.6238], ["O", 0.3403, 0.6345, 0.9608], ["O", 0.3274, 0.1665, 0.9594], ["O", 0.3958, 0.9225, 0.859], ["Si", 0.5052, 0.6647, 0.8394], ["Si", 0.3366, 0.4896, 0.9504], ["La", 0.1196, 0.0029, 0.7008], ["O", 0.7421, 0.5002, 0.8245], ["O", 0.3358, 0.6892, 0.622], ["O", 0.8743, 0.6972, 0.896], ["Si", 0.8039, 0.4629, 0.7967], ["O", 0.1371, 0.8203, 0.8739], ["La", 0.855, 0.4945, 0.9305], ["O", 0.1651, 0.5146, 0.8335], ["O", 0.2657, 0.7621, 0.8061], ["O", 0.4712, 0.983, 0.9634], ["O", 0.6383, 0.369, 0.8989], ["O", 0.8915, 0.4543, 0.6614], ["O", 0.682, 0.3398, 0.9615], ["O", 0.0721, 0.3806, 0.6626], ["La", 0.5941, 0.5572, 0.8893], ["Si", 0.0086, 0.8292, 0.6337], ["O", 0.8522, 0.2284, 0.6256], ["O", 0.007, 0.9674, 0.6236], ["Si", 0.7946, 0.1464, 0.899], ["O", 0.5926, 0.0626, 0.8246], ["O", 0.6633, 0.8531, 0.964], ["O", 0.6244, 0.7454, 0.9105], ["O", 0.0719, 0.1945, 0.6975], ["La", 0.1382, 0.7218, 0.7584], ["O", 0.2766, 0.7002, 0.8941], ["Si", 0.5598, 0.9677, 0.8516], ["O", 0.5865, 0.1192, 0.7216], ["Si", 0.5447, 0.0359, 0.7526], ["O", 0.1679, 0.1165, 0.7469], ["O", 0.9762, 0.9258, 0.8623], ["O", 0.0065, 0.5017, 0.9604], ["Si", 0.9767, 0.0776, 0.8662], ["O", 0.9973, 0.0421, 0.9628], ["O", 0.4436, 0.8177, 0.6674], ["La", 0.1477, 0.6664, 0.6629], ["O", 0.6903, 0.0528, 0.7623], ["O", 0.4782, 0.4965, 0.9619], ["O", 0.9285, 0.6126, 0.7861], ["O", 0.1859, 0.3271, 0.6183], ["O", 0.1954, 0.3551, 0.9637], ["Si", 0.1686, 0.3425, 0.6826], ["O", 0.6495, 0.814, 0.7289], ["La", 0.7131, 0.5167, 0.6574], ["Si", 0.3186, 0.3319, 0.6324], ["O", 0.189, 0.703, 0.7086], ["O", 0.4025, 0.5374, 0.8612], ["O", 0.1497, 0.829, 0.6217], ["O", 0.9276, 0.9651, 0.7772], ["O", 0.0657, 0.9456, 0.9131], ["La", 0.6716, 0.2955, 0.8497], ["O", 0.6175, 0.8115, 0.624], ["O", 0.411, 0.6222, 0.8113], ["O", 0.8316, 0.3414, 0.808], ["O", 0.6627, 0.0725, 0.8758], ["O", 0.022, 0.8034, 0.6664], ["Si", 0.0687, 0.9763, 0.7645], ["O", 0.328, 0.1912, 0.6227], ["O", 0.6724, 0.6747, 0.6814], ["O", 0.604, 0.2995, 0.6827], ["O", 0.5526, 0.8211, 0.8501], ["O", 0.3605, 0.955, 0.9104], ["O", 0.4943, 0.1301, 0.7718], ["La", 0.8949, 0.1701, 0.7955], ["Si", 0.6224, 0.6788, 0.7523], ["La", 0.8481, 0.7622, 0.8106], ["O", 0.9786, 0.2506, 0.7501], ["La", 0.481, 0.1327, 0.6469], ["O", 0.2483, 0.4689, 0.7042], ["Si", 0.2879, 0.8463, 0.8854], ["La", 0.163, 0.172, 0.9301], ["O", 0.669, 0.7141, 0.7836], ["Si", 0.5212, 0.2919, 0.7659], ["La", 0.8394, 0.1007, 0.7216]]}, "definitions": "The barrier for holes is the channel's valence edge less the insulator's, and that for electrons is the insulator's conduction edge less the channel's. By our own rule, the glass's valence edge passes over one filled level for every 20 anions, which in oxides usually puts it 0.2 to 0.7 eV under the highest, and with nitrogen can put it further. Its conduction edge passes over up to as many empty levels that are spread over fewer than ten atoms.", "run_times": ["r²SCAN and HSE06 on the channel's crystal (4 atoms): 11 s on 16 vCPUs (Intel Xeon).", "melt, quench and vibrations of the glass with PET-MAD, 6 runs (99 atoms): 2,179 to 2,580 s each on 4 vCPUs (AMD EPYC).", "r²SCAN relaxation of the glass in the DFT code, 6 runs (99 atoms): 121 to 336 s each on 16 vCPUs (AMD EPYC, Intel Xeon).", "levels of the glass in the DFT code, once with HSE06 and twice with dielectric-dependent PBE0, 6 runs (99 atoms): 197 to 767 s each on 16 vCPUs (AMD EPYC, Intel Xeon).", "melt and quench of the insulator on the channel with PET-MAD, 10 runs (287 atoms): 859 to 2,000 s each on 16 vCPUs (AMD EPYC, Intel Xeon).", "r²SCAN relaxation of the stack in the DFT code, 10 runs (377 atoms): 502 to 1,003 s each on 16 vCPUs (AMD EPYC, Intel Xeon)."]}